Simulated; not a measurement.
{"title": "Diffusion of Zn through hexagonal MoC, by Mo vacancies", "series": ["Guests in hexagonal MoC, on the Mo site", "Zn in conducting carbides, on a metal's site"], "method": "Plane-wave PAW DFT in our DFT code, in a neutral periodic cell of the ideal crystal, of fixed size, at 0 K, with no zero-point energy or spin–orbit coupling. The learned potential PET-OMat-S 1.0 proposed starting structures, and gives none of the values. r²SCAN relaxed them with quicker settings: a 2×2×2 k-mesh, a smearing of 0.2 eV, coarser grids, larger cores for a host's late metals, and plane waves that fade out around 390 eV. r²SCAN's energies are single points at those structures, on a 6×6×6 mesh (interpolated from a coarser one) with that cutoff at 450 eV and a search for lower electronic and magnetic states, and are extrapolated from a smearing of 0.1 eV to none. PBEsol, RPBE and optB86b-vdW gave single points on the coarse mesh, with spin only where r²SCAN has moments and with those structures stretched to each one's own lattice, and take r²SCAN's correction for the mesh.", "search": "The potential found 31 forms and tried 155 paths between them. r²SCAN then made 21 relaxations, screened the saddles that could matter by single points, and made 16 climbing-image elastic bands, from bent starts. No saddle's vibrations were calculated. The search allows one vacancy, within 5.1 Å of the guest, and at most one host atom on a wrong site, so it leaves out clusters of vacancies. This is diffusion through the perfect lattice, while in a real film grain boundaries are often much faster.", "definitions": "The migration barrier is the highest saddle of the lowest path found on which the guest can travel without end, over the defect's lowest form. The pair has to travel as a whole, so the vacancy must also get round the guest, or leave it and come back. A binding energy is positive where the two attract. The activation energies are the highest saddle over the lone guest on its site, with and without the cost of making the vacancy, and hold at low temperature while few guests are paired. But where a vacancy costs less than the binding energy, most guests on these sites are paired in equilibrium, so the one with equilibrium vacancies counts from the pair, and equals the migration barrier. Clusters aren't allowed for. A guest that prefers another sort of site has to pay that difference too. A removed host atom goes to a reservoir at either of two limits. Each is where the host meets that pure element (body-centred cubic Mo; diamond) or, if that comes first, where the other element's vacancies cost nothing. Each method has its own limits, which are named as in r²SCAN. These are outer bounds, which ignore antisites, the host's other compounds and any that the guest would form. A relaxation volume is by how much the defect would swell the crystal at a fixed shape (which the bulk modulus also assumes), and directions are on the conventional cell's three axes.", "known_errors": "Against measurements, the main method's activation energies with equilibrium vacancies, taken at a pure element's chemical potential or midway between the two and not at these records' narrower limits, were 51% off on average (2.25 eV, and at worst 101% too high, for Mo in MoSi₂) for 10 cases in TiC, ZrC, NbC, NiAl, MoSi₂, TiSi₂, CoSi₂ and TiN, and 9 were too high. That misses our mark for the values. The other functionals erred alike. The cell's size and the search's limits explain a part. The rest, which wasn't tested, is probably that real samples are off stoichiometry, and diffuse by clusters of defects or along boundaries. So diffusion in a real film may be many decades faster. The barrier wasn't checked apart from the other terms. In tests, a final mesh 1.6 times as dense moved 9 barriers by 0.01 eV on average (0.4% of their size, and 0.03 eV at most), and 21 vacancies' formation energies by 0.03 eV on average (1.4% of their size, and 0.13 eV at most). Cells of twice the size moved 14 barriers by 0.09 eV on average (3.0% of their size, and 0.39 eV at most), and 12 vacancies' formation energies by 0.07 eV on average (2.3% of their size, and 0.29 eV at most). VASP in our DFT code's place moved 7 barriers by 0.01 eV on average (0.3% of their size, and 0.02 eV at most), and 4 vacancies' formation energies by 0.01 eV on average (0.3% of their size, and 0.02 eV at most). The search can miss a lower path or form. Of 53 routes that a test searched again, twice as hard and with other potentials, 4 ended with a saddle or a resting form over 0.1 eV lower, and 2 with one that much higher, by up to 23% of the barrier. Binding energies are less sure in proportion. The denser mesh moved 7 of them by 0.03 eV on average (9% of their size, and 0.06 eV at most), and the larger cells moved 10 by 0.04 eV (10%, and 0.14 eV at most).", "doubts": ["Some of these results are doubtful; see the notes after them."], "host": {"name": "hexagonal MoC", "structure": "WC type", "space_group": "P-6m2 (187)", "r²SCAN lattice constants, Å": [2.912, 2.912, 2.817], "r²SCAN bulk modulus, GPa": 365, "supercell": "128 sites, at least 11.27 Å from their images", "formation energy, eV per atom": {"r²SCAN": -0.21, "PBEsol": -0.23, "RPBE": -0.18, "optB86b-vdW": -0.23}, "r²SCAN mean Bader charges, e": {"Mo": 1.34, "C": -1.34}, "r²SCAN chemical potentials, in eV from the pure elements'": {"Mo-rich": {"Mo": 0.0, "C": -0.43}, "C-rich": {"Mo": -0.43, "C": 0.0}}}, "values": {"migration barrier, eV": {"r²SCAN": 2.61, "PBEsol": 3.21, "RPBE": 2.72, "optB86b-vdW": 2.88}, "vacancy's formation energy, eV": {"against pure Mo": {"r²SCAN": 5.99, "PBEsol": 6.28, "RPBE": 5.59, "optB86b-vdW": 6.09}, "Mo-rich": {"r²SCAN": 5.99, "PBEsol": 6.28, "RPBE": 5.59, "optB86b-vdW": 6.09}, "C-rich": {"r²SCAN": 5.56, "PBEsol": 5.83, "RPBE": 5.22, "optB86b-vdW": 5.64}}, "activation energy with equilibrium vacancies, eV": {"Mo-rich": {"r²SCAN": 8.1, "PBEsol": 8.7, "RPBE": 7.74, "optB86b-vdW": 8.41}, "C-rich": {"r²SCAN": 7.67, "PBEsol": 8.25, "RPBE": 7.37, "optB86b-vdW": 7.96}}, "binding energy of the lowest pair, eV": {"r²SCAN": 0.5, "PBEsol": 0.79, "RPBE": 0.57, "optB86b-vdW": 0.56}, "activation energy at a fixed concentration of vacancies, eV": {"r²SCAN": 2.11, "PBEsol": 2.42, "RPBE": 2.15, "optB86b-vdW": 2.32}, "r²SCAN binding energy of a pair 5.04 Å apart, partly with the quicker settings, eV": 0.03, "the path's highest hop that moves the guest": {"in which": "the guest moves 2.82 Å", "its top over the lowest pair, eV": {"r²SCAN": 1.16, "PBEsol": 1.59, "RPBE": 1.27, "optB86b-vdW": 1.31}}, "directions": "That barrier is for travel within the (0 0 1) plane or any equivalent. A vacancy that goes further than 5.1 Å from the guest wasn't tried, and might open more directions at that barrier.", "migration barrier in all three dimensions (an upper bound), eV": {"r²SCAN": 3.53, "PBEsol": 3.97, "RPBE": 3.47, "optB86b-vdW": 3.63}, "agreement": "r²SCAN, PBEsol, RPBE and optB86b-vdW put the migration barrier from 2.61 to 3.21 eV, a spread of 23% of r²SCAN's value."}, "rates": {"about": "Each is log₁₀ of a rate in s⁻¹, as ν exp(−E/kT) with that functional's energy. ν is 4.1 THz, the frequency in a sine-shaped well of the limiting hop's r²SCAN height, length and mass. That leaves out the entropy and the number of equivalent hops, which can add two or more decades, and an error of 0.1 eV is 0.75 decades at 400 °C.", "one pair's passages over the highest saddle": {"100 °C": {"r²SCAN": -22.6, "PBEsol": -30.7, "RPBE": -24.1, "optB86b-vdW": -26.3}, "400 °C": {"r²SCAN": -6.9, "PBEsol": -11.4, "RPBE": -7.8, "optB86b-vdW": -9.0}, "800 °C": {"r²SCAN": 0.4, "PBEsol": -2.5, "RPBE": -0.2, "optB86b-vdW": -0.9}}}, "the lowest form, in r²SCAN": {"form": "The guest is on a site of Mo, 0.1 Å from its centre. Empty or shared sites: C (2.3 Å from the guest), C (2.3 Å from the guest), Mo (3.0 Å from the guest). An atom of C (3.3 Å from the guest) lies off the sites, 1.5 Å from an atom of C. An atom of C (3.7 Å from the guest) lies off the sites, 1.51 Å from an atom of C.", "guest's nearest atoms' distances, Å": {"C": [2.21, 2.22, 2.23, 2.27], "Mo": [2.78, 2.8, 2.82, 2.84, 2.86]}, "guest's Bader charge, e": 0.52, "guest's Bader volume, Å³": 12.4, "guest's moment, μB": 0.0, "relaxation volume, Å³": -4.0, "atoms around the guest (x y z from it, Å)": "C 0.06 1.66 1.45; C -1.41 -0.96 1.42; C 0.04 1.67 -1.48; C -1.44 -0.96 -1.47; Mo 0.07 -0.08 2.78; Mo 0.04 -0.06 -2.80; Mo -1.40 2.45 -0.01; Mo 1.50 2.41 -0.02; Mo -2.86 -0.09 -0.02; Mo 2.87 -0.25 -0.04; Mo -1.36 -2.59 -0.05; C 2.20 -2.42 -0.50"}, "the highest saddle, in r²SCAN": {"on a hop in which": "an atom of Mo moves 2.78 Å", "that atom's nearest atoms' distances, Å": {"C": [1.92, 1.92, 2.46, 2.46], "Mo": [2.47]}, "guest's nearest atoms' distances, Å": {"C": [2.28, 2.28, 2.28, 2.28, 2.29, 2.29], "Mo": [2.78, 2.78, 2.85, 2.86, 2.86, 2.92, 2.92]}, "guest's Bader charge, e": 0.85, "guest's Bader volume, Å³": 9.9, "guest's moment, μB": 0.0, "relaxation volume, Å³": 1.1, "atoms around the guest (x y z from it, Å)": "C -1.48 -0.94 1.45; C -1.48 -0.94 -1.45; C 0.07 1.76 1.45; C 0.07 1.76 -1.45; C 1.47 -0.85 1.54; C 1.47 -0.85 -1.54; Mo 0.04 -0.02 2.78; Mo 0.04 -0.02 -2.78; Mo 2.49 -1.39 0.00; Mo -2.86 -0.06 0.00; Mo -1.38 2.51 0.00; Mo -1.37 -2.58 0.00; Mo 1.55 2.48 0.00"}, "path": {"about": "Energies here are r²SCAN's with the quicker settings, over form A, which is the lowest with the final ones. These hops can be repeated without end, and each round advances the guest by 2.52 Å along [1 -1 0] on average.", "forms": {"A": {"energy, eV": 0.0, "form": "The guest is on a site of Mo, 0.1 Å from its centre. Empty or shared sites: C (2.3 Å from the guest), C (2.3 Å from the guest), Mo (3.0 Å from the guest). An atom of C (3.3 Å from the guest) lies off the sites, 1.5 Å from an atom of C. An atom of C (3.7 Å from the guest) lies off the sites, 1.51 Å from an atom of C."}, "B": {"energy, eV": 0.28, "form": "The guest is on a site of Mo, 0.06 Å from its centre. Empty or shared sites: C (2.2 Å from the guest), Mo (2.9 Å from the guest). An atom of C (3.3 Å from the guest) lies off the sites, 1.41 Å from an atom of C."}, "C": {"energy, eV": 1.08, "form": "The guest is on a site of Mo, 0.06 Å from its centre. Empty or shared sites: C (2.2 Å from the guest), Mo (2.9 Å from the guest). An atom of C (3.8 Å from the guest) lies off the sites, 1.42 Å from an atom of C."}, "D": {"energy, eV": 0.69, "form": "The guest is on a site of Mo, 0.07 Å from its centre. Empty or shared sites: C (2.2 Å from the guest), Mo (2.9 Å from the guest). An atom of C (3.4 Å from the guest) lies off the sites, 1.44 Å from an atom of C."}, "E": {"energy, eV": 0.1, "form": "The guest is on a site of Mo, 0.07 Å from its centre. Empty site: Mo (2.9 Å from the guest)."}, "F": {"energy, eV": 2.41, "form": "The guest is on a site of Mo, 0.42 Å from its centre. Empty or shared sites: Mo (3.3 Å from the guest), Mo (3.3 Å from the guest). An atom of Mo (2.5 Å from the guest) lies off the sites, 1.95 Å from an atom of C."}}, "hops": [{"from": "A", "to": "B", "in which": "an atom of C moves 2.15 Å and an atom of C moves 1.77 Å", "top, eV": 2.24}, {"from": "B", "to": "C", "in which": "an atom of C moves 1.35 Å", "top, eV": 1.53}, {"from": "C", "to": "D", "in which": "an atom of C moves 1.58 Å", "top, eV": 1.62}, {"from": "D", "to": "E", "in which": "an atom of C moves 1.57 Å", "top, eV": 1.32}, {"from": "E", "to": "F", "in which": "an atom of Mo moves 1.54 Å", "top, eV": 2.61}, {"from": "F", "to": "E", "in which": "an atom of Mo moves 1.54 Å", "top, eV": 2.61}, {"from": "E", "to": "E", "in which": "an atom of Mo moves 2.78 Å", "top, eV": 2.63}, {"from": "E", "to": "E", "in which": "the guest moves 2.82 Å", "top, eV": 1.16}, {"from": "E", "to": "D", "in which": "an atom of C moves 1.57 Å", "top, eV": 1.32}, {"from": "D", "to": "C", "in which": "an atom of C moves 1.58 Å", "top, eV": 1.62}, {"from": "C", "to": "B", "in which": "an atom of C moves 1.35 Å", "top, eV": 1.53}, {"from": "B", "to": "A", "in which": "an atom of C moves 2.15 Å and an atom of C moves 1.77 Å", "top, eV": 2.24}]}, "notes_on_the_results": {"doubts": ["The host's atoms are arranged otherwise in the lowest pair than round the lone vacancy. The other methods take r²SCAN's choice for each, which may itself make their binding energies differ."]}, "run_times": ["r²SCAN relaxation of the perfect supercell, in our DFT code (128 atoms): 54 s on 16 vCPUs (AMD EPYC).", "r²SCAN single points at the full cutoff, on the fine mesh with a search for lower electronic states, and on the coarse mesh, in our DFT code, 2 runs (127 to 128 atoms): 450 to 935 s each on 16 vCPUs (AMD EPYC, Intel Xeon).", "single points in PBEsol, RPBE, optB86b-vdW, in our DFT code, 2 runs (127 to 128 atoms): 96 to 112 s each on 8 vCPUs (AMD EPYC).", "relaxations of a reference crystal or molecule in each functional, in our DFT code, 8 runs (1 to 8 atoms): 5 to 15 s each on 8 vCPUs (AMD EPYC).", "a search for forms and paths with the learned potential PET-OMat-S 1.0, which only proposes structures (127 atoms): 1,486 s on 8 vCPUs (Intel Xeon).", "a stretch of the search for the lowest path, which is many r²SCAN relaxations and elastic bands, in our DFT code (127 atoms): 355 s on one H100.", "r²SCAN single points at the full cutoff, on the fine mesh with a search for lower electronic states, and on the coarse mesh, in our DFT code, 7 runs (127 to 128 atoms): 31 to 40 s each on one H100.", "single points in PBEsol, RPBE, optB86b-vdW, in our DFT code, 2 runs (127 to 128 atoms): 10 to 38 s each on one H100.", "a search for single sites' forms with the learned potential PET-OMat-S 1.0, which only proposes structures, 2 runs (127 to 128 atoms): 99 to 419 s each on 4 vCPUs (AMD EPYC).", "r²SCAN relaxations of one site, in our DFT code, 2 runs (127 to 128 atoms): 86 to 503 s each on 8 vCPUs (AMD EPYC, AMD EPYC 9755)."]}